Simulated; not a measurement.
{"series": "Capture at the levels of Zn_Al in rhombohedral LaAlO₃", "what_changes": "the charge", "about": "These values are gathered from the members' own records, and the series may have further members that aren't given here. A pair of members is compared in the methods that have both. The methods disagree on it if two put it in opposite orders, each by more than any stated margin, and it's otherwise too close to tell if one is within that margin. Signs are counted likewise. A percentage is null where the mean size is within the margin. Agreement between methods doesn't show that they're right.", "quantities": [{"quantity": "the level above the valence band, in eV", "methods_and_checks": ["DFT, in supercells of 120 to 224 sites, with the screened hybrid HSE06, r²SCAN with 1/ε∞ of exact exchange (DD-r²SCAN), the middle-range hybrid HISS and plain r²SCAN. Each has its own band edges and its own curves, along the line between the two charges' minima. A small v is a vacancy. HSE06's levels passed their lab check, missing 55 measured ones, mostly in Si, Ge and GaN, by 0.13 eV on average (10% of the gap), while HISS's and r²SCAN's failed it. HSE06's differences within a host missed by 0.14 eV, nearly their own mean size, its only three in oxides were about 0.4 eV too shallow, and no gate oxide or silicon nitride was checked."], "members": [{"member": "(+2/+1)", "note": "Its own record has further notes.", "HSE06": 0.22, "DD-r²SCAN": 0.62, "HISS": 0.55}, {"member": "(+1/0)", "HSE06": 0.37, "DD-r²SCAN": 0.74, "HISS": 0.58}, {"member": "(0/-1)", "HSE06": 0.46, "DD-r²SCAN": 0.86, "HISS": 0.79, "r²SCAN": 0.26}], "agreement": {"margin": 0.03, "all methods": {"on_each_member's_sign": {"agree": 3, "disagree": 0}, "on_each_pair's_order": {"agree": 2, "disagree": 0, "too_close_to_tell": 1}}, "DD-r²SCAN against HSE06": {"on_each_member's_sign": {"agree": 3, "disagree": 0}, "on_each_pair's_order": {"agree": 3, "disagree": 0}, "mean_difference": 0.39, "mean_absolute_difference_as_percent_of_the_mean_size": 111.4, "mean_absolute_difference_in_changes_between_members_as_percent_of_their_mean_size": 12.5}, "HISS against HSE06": {"on_each_member's_sign": {"agree": 3, "disagree": 0}, "on_each_pair's_order": {"agree": 2, "disagree": 0, "too_close_to_tell": 1}, "mean_difference": 0.29, "mean_absolute_difference_as_percent_of_the_mean_size": 82.9, "mean_absolute_difference_in_changes_between_members_as_percent_of_their_mean_size": 50.0}}}, {"quantity": "the mean of the two charges' relaxation energies, in eV", "methods_and_checks": ["DFT, in supercells of 120 to 224 sites, with the screened hybrid HSE06, r²SCAN with 1/ε∞ of exact exchange (DD-r²SCAN), the middle-range hybrid HISS and plain r²SCAN. Each has its own band edges and its own curves, along the line between the two charges' minima. A small v is a vacancy. These missed their lab check: 20 in HSE06, mostly in GaN, were too large by 0.17 eV on average (53% of their mean), as an offset and not a factor, though changes within a host were good to 28%."], "members": [{"member": "(+2/+1)", "note": "Its own record has further notes. HISS's rests on an extended curve.", "HISS": 0.95}, {"member": "(+1/0)", "note": "HSE06's rests on an extended curve.", "HSE06": 0.66, "DD-r²SCAN": 0.73, "HISS": 0.81}, {"member": "(0/-1)", "note": "HSE06's and r²SCAN's rest on an extended curve.", "HSE06": 0.91, "DD-r²SCAN": 1.0, "HISS": 1.18, "r²SCAN": 0.55}], "agreement": {"margin": 0.03, "all methods": {"on_each_member's_sign": {"agree": 2, "disagree": 0}, "on_each_pair's_order": {"agree": 1, "disagree": 0}}, "HSE06 against HISS": {"on_each_member's_sign": {"agree": 2, "disagree": 0}, "on_each_pair's_order": {"agree": 1, "disagree": 0}, "mean_difference": -0.21, "mean_absolute_difference_as_percent_of_the_mean_size": 21.1, "mean_absolute_difference_in_changes_between_members_as_percent_of_their_mean_size": 32.4}, "DD-r²SCAN against HISS": {"on_each_member's_sign": {"agree": 2, "disagree": 0}, "on_each_pair's_order": {"agree": 1, "disagree": 0}, "mean_difference": -0.13, "mean_absolute_difference_as_percent_of_the_mean_size": 13.1, "mean_absolute_difference_in_changes_between_members_as_percent_of_their_mean_size": 27.0}}}, {"quantity": "the classical barrier to capturing a hole, in eV, where the level is in the gap and the curves give one under 2.5", "methods_and_checks": ["DFT, in supercells of 120 to 224 sites, with the screened hybrid HSE06, r²SCAN with 1/ε∞ of exact exchange (DD-r²SCAN), the middle-range hybrid HISS and plain r²SCAN. Each has its own band edges and its own curves, along the line between the two charges' minima. A small v is a vacancy. These missed their lab check: half of 16 in HSE06 were 0.12 to 2.3 eV where the measured activation energy is under 0.09, so a high one doesn't show that the real capture is slow."], "members": [{"member": "(+2/+1)", "note": "Its own record has further notes. HISS's rests on an extended curve.", "HISS": 0.08}, {"member": "(+1/0)", "note": "HSE06's and DD-r²SCAN's rest on an extended curve.", "HSE06": 0.02, "DD-r²SCAN": 0.0, "HISS": 0.01}, {"member": "(0/-1)", "note": "HSE06's, DD-r²SCAN's, HISS's and r²SCAN's rest on an extended curve.", "HSE06": 0.02, "DD-r²SCAN": 0.0, "HISS": 0.02, "r²SCAN": 0.03}], "agreement": {"margin": 0.03, "all methods": {"on_each_member's_sign": {"agree": 0, "disagree": 0, "too_close_to_tell": 2}, "on_each_pair's_order": {"agree": 0, "disagree": 0, "too_close_to_tell": 1}}, "HSE06 against HISS": {"on_each_member's_sign": {"agree": 0, "disagree": 0, "too_close_to_tell": 2}, "on_each_pair's_order": {"agree": 0, "disagree": 0, "too_close_to_tell": 1}, "mean_difference": 0.005, "mean_absolute_difference_as_percent_of_the_mean_size": null, "mean_absolute_difference_in_changes_between_members_as_percent_of_their_mean_size": null}, "DD-r²SCAN against HISS": {"on_each_member's_sign": {"agree": 0, "disagree": 0, "too_close_to_tell": 2}, "on_each_pair's_order": {"agree": 0, "disagree": 0, "too_close_to_tell": 1}, "mean_difference": -0.015, "mean_absolute_difference_as_percent_of_the_mean_size": null, "mean_absolute_difference_in_changes_between_members_as_percent_of_their_mean_size": null}}}]}